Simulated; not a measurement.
{"formula": "V2O5", "space_group": "C2/m", "property": "quasiparticle band gap", "method": {"name": "G₀W₀ from r²SCAN with the DFT code's correction for the incomplete basis, without phonons or spin–orbit coupling", "program": "The DFT code, with the basis correction from", "known_error": "In our tests on 28 compounds of Ti, V or Cr, G₀W₀ from r²SCAN with the basis correction and the self-energy's diagonal alone missed 9 measured band gaps by 0.3 eV on average (by 6% in the median) and by 0.9 at worst, and was too wide in 7 and too narrow in 2. It lay from 0.27 eV below to 2.61 eV above the 19 measured optical gaps, which excitons can lower, and differed from them by 32% in the median. Spin–orbit coupling was included in 24 of those tests."}, "notes": ["Excitons absorb light below this gap: by some tens of meV in a covalent semiconductor, by up to several tenths of an eV in an oxide, and by 1 to 4 eV where molecular ions or separate groups, such as NO₂⁻ or VO₄³⁻, hold them.", "Coordinates of k are in the reciprocal axes of the conventional cell."], "caution": "The crystal's structure or ground state is in some doubt; see the notes after the results.", "values": {"band_gap_eV": 2.98, "gap_type": "indirect", "valence_top_at": "zone-boundary point k = (1, 0, −0.5)", "conduction_bottom_at": "zone-boundary point k = (1, 0, 0)", "least_direct_gap_eV": 3.12, "least_direct_gap_at": "zone-boundary point k = (1, 0, −0.5)", "numerical_error_eV": 0.25, "quasiparticle_weight_at_valence_top": 0.71, "quasiparticle_weight_at_conduction_bottom": 0.71, "gap_between_the_same_states_in_r²SCAN_eV": 1.91, "gap_between_the_same_states_with_bare_exchange_eV": null}, "measured": ["Measured on V2O5 (Pmmn): band gap 2.23 eV.", "Measured on V2O5 (Pmmn): band gap 2.2 eV.", "Measured on V2O5 (orthorhombic layered (Pmmn)): optical gap 2.3 eV (single crystal, 300 K, transmission EELS).", "Measured on V2O5 (Pmmn): smallest direct gap 2.3 eV (powder, diffuse reflectance)."], "structure": {"cell": {"a": 11.509, "b": 3.539, "c": 4.241, "beta": 90.38}, "sites": [["V", "4i", 0.1483, 0, 0.1091], ["O", "2a", 0, 0, 0], ["O", "4i", 0.1467, 0, 0.4811], ["O", "4i", 0.3186, 0, 0.9988]], "relaxed_in": "r²SCAN+rVV10", "starting_structure": "a calculated one from the Alexandria database"}, "ground_state": {"method": "r²SCAN+rVV10", "program": "dft", "energy_above_hull_meV_per_atom": 15, "band_gap_eV": 1.91, "magnetic_order": "none"}, "notes_on_the_results": {"notes": ["G₀W₀ starts from r²SCAN without rVV10, whose gap on this structure is 1.91 eV.", "On 72 k-points, with the screening and the empty bands cut off at 100 eV, G₀W₀'s gap is an unconverged 3.25 eV between the final edge states. Extrapolating the mesh, from 48 and 72 points, changes that by −0.03 eV. The DFT code's own correction for the incomplete basis, taken from two further runs on that finer mesh, one without it and one with it and with the program's own choice of bands and screening cutoff, changes it by −0.24 eV. An edge lies between the mesh's points, where the correction is interpolated. The numerical error is about ±0.25 eV, mostly from the basis. The basis's share of that error isn't measured for this crystal, but is taken as 40% of the correction, and at least 0.25 eV.", "An edge lies at a k-point that only the coarser mesh has, so the gap with bare exchange isn't given.", "The compact d levels of V converge very slowly with the basis in GW, so where they form a band edge, the gap rests on the DFT code's correction for that basis, and may be off by a few tenths of an eV. Its accuracy isn't established for V, where the error may be larger.", "As is usual, this G₀W₀ takes only the self-energy's diagonal, and linearises the quasiparticle equation. The weights Z are from the runs without the basis correction.", "The DFT code gives the quasiparticle levels and their correction for the basis, and our own scripts extrapolate them in k-points and interpolate them onto a denser mesh of k-points.", "The remaining notes are on the crystal's structure and ground state.", "The crystal's relaxation moved far from the starting structure.", "The crystal's relaxation began in space group P-1 with 14 atoms in the primitive cell, and ended within 0.03 Å of the higher symmetry of space group C2/m.", "The crystal lies 15 meV per atom above another structure of this formula, one from our own calculations in space group P4/n."]}, "run_times": {"this_property": ["G₀W₀@r²SCAN quasiparticle energies with their ground state, 2 runs (7 atoms, 224 bands, 100 eV screening cutoff): 24 s (48 k-points) and 34 s (72 k-points) on 4 vCPUs (Intel Xeon).", "r²SCAN+rVV10 single point with band energies (7 atoms, 120 k-points, bands at 30 k-points): 9 s on 4 vCPUs (Intel Xeon).", "G₀W₀@r²SCAN quasiparticle energies without the basis correction, with their ground state (7 atoms, 72 k-points, 224 bands, 100 eV screening cutoff): 1.7 min on 4 vCPUs (Intel Xeon).", "G₀W₀@r²SCAN quasiparticle energies with the basis correction, with their ground state (7 atoms, 72 k-points, 152 bands, 101 eV screening cutoff): 1.8 min on 4 vCPUs (Intel Xeon).", "Together these used 18 vCPU-minutes."]}}